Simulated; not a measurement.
{"formula": "LaRhPdSnSb", "space_group": "P4/nmm", "property": "relaxed structure and formation energy", "method": {"name": "r²SCAN", "program": "dft", "known_error": "On compounds other than oxides and halides in our tests, it missed measured formation enthalpies by 0.06 eV per atom and volumes by 1.6% on average. Its competing phases and elements may have used any of our builds. Put on one zero, their energies agreed within 0.13 meV per atom in nine of ten, but about one magnetic run in fifty ended in another state."}, "notes": ["A learned potential took the relaxation's first steps, and DFT finished it. No distortion of lower symmetry was looked for, except any that an order of spins or orbitals brings, so the crystal may be unstable against one.", "The values with spin–orbit coupling rest on a further run, with no atom moved and the spins started along c. All the others leave it out.", "The hull is built from a list of measured and predicted phases of these elements, in the same method. Most of those were relaxed by a learned potential and then loosely by DFT, which in a few left the potential's cell as it was.", "In our tests the cohesive energies of 22 transition metals missed by 0.4 eV per atom on average, and a compound carries its elements' errors in proportion.", "The states at the Fermi level are averaged over about 0.1 eV.", "Our list of phases has no other structure of this formula, so none was compared.", "r²SCAN puts grey tin, the reference for Sn, about 0.1 eV per atom too far below white tin, the metal (against the real difference in Mehl et al., arXiv:2010.07168). So a metal's formation energy can be about 0.1 eV too high for each Sn atom, as our fit to measured intermetallics also finds, with a wide scatter. That changes its energy above the hull only where elemental Sn is a competing phase.", "The magnetic orders were compared without spin–orbit coupling, which is strong on Rh, and can change which is lowest."], "caution": "Some of these results are doubtful; see the notes after them.", "structure": {"origin_choice": 2, "cell": {"a": 4.482, "c": 11.027}, "sites": [["La", "2c", 0.25, 0.25, 0.2382], ["Rh", "2a", 0.75, 0.25, 0], ["Pd", "2c", 0.25, 0.25, 0.6367], ["Sn", "2b", 0.75, 0.25, 0.5], ["Sb", "2c", 0.25, 0.25, 0.8734]], "relaxed_in": "r²SCAN", "before_relaxation": {"source": "a calculated one from the Open Quantum Materials Database", "space_group": "P4/nmm", "origin_choice": 2, "cell": {"a": 4.499, "c": 11.03}, "sites": [["La", "2c", 0.25, 0.25, 0.2386], ["Rh", "2a", 0.75, 0.25, 0], ["Pd", "2c", 0.25, 0.25, 0.6379], ["Sn", "2b", 0.75, 0.25, 0.5], ["Sb", "2c", 0.25, 0.25, 0.8729]]}}, "values": {"formation_energy_eV_per_atom": -0.923, "energy_above_hull_meV_per_atom": 33, "cohesive_energy_eV_per_atom": 4.78, "band_gap_eV": 0.0, "states_at_fermi_level_per_eV_per_atom": 0.49, "unenhanced_sommerfeld_coefficient_mJ_per_K2_per_mol_of_atoms": 1.16, "density_g_per_cm3": 8.83, "volume_Å3_per_atom": 22.15, "magnetic_order": "ferromagnetic", "kind_of_order_is_decided_in_this_method": false, "net_moment_μB_per_formula_unit": 0.41, "formation_energy_with_spin_orbit_eV_per_atom": -0.919, "band_gap_with_spin_orbit_eV": 0.0, "states_at_fermi_level_with_spin_orbit_per_eV_per_atom": 0.5, "dimensions_of_bonding": 3, "is_polar": false, "nearest_neighbours_Å": {"Pd–Sb": 2.61, "Rh–Sb": 2.64, "Pd–Sn": 2.7, "La–Sb": 3.4}, "neighbours": {"La": "4 Sb at 3.40 Å, 4 Rh at 3.45 Å, 4 Pd at 3.46 Å and 4 Sn at 3.65 Å [1 more Sb at 4.02 Å]", "Rh": "4 Sb at 2.64 Å, 4 Rh at 3.17 Å and 4 La at 3.45 Å", "Pd": "1 Sb at 2.61 Å, 4 Sn at 2.70 Å and 4 La at 3.46 Å", "Sn": "4 Pd at 2.70 Å, 4 Sn at 3.17 Å and 4 La at 3.65 Å [distorted cuboctahedron]", "Sb": "1 Pd at 2.61 Å, 4 Rh at 2.64 Å and 4 La at 3.40 Å [1 more La at 4.02 Å]"}, "lowest_mixture_of_other_formulas": [{"formula": "LaPdSb", "space_group": "P6_3/mmc", "share_of_atoms": 0.6, "formation_energy_eV_per_atom": -1.268, "structure_is_from": "the Materials Project"}, {"formula": "RhSn", "space_group": "Pnma", "share_of_atoms": 0.4, "formation_energy_eV_per_atom": -0.488, "structure_is_by_analogy": true}], "energy_above_that_mixture_meV_per_atom": 33}, "notes_on_the_results": {"notes": ["The formation energy is relative to double hcp La, fcc Rh, fcc Pd (ferromagnetic in r²SCAN, unlike the real metal; the moments lower that metal by about 10 meV per Pd atom), grey Sn and rhombohedral Sb.", "The RhSn in the mixture lies 27 meV per atom below a measured form, which is in space group P2_13 (COD 1538742).", "The magnetic order is undecided, since the lowest states are too close to rank with confidence. DFT often gives a metal weak moments that the real one lacks, so this one's may not be real."]}, "run_times": {"relaxation_and_ground_state": ["The learned potential PET-MAD, first guess at the structure, which DFT may not use (10 atoms): 11 s on 4 vCPUs (AMD EPYC).", "r²SCAN single point, 5 runs: from 6 s (10 atoms, 144 k-points, light settings) to 21 s (20 atoms, 72 k-points, spin-polarised, light settings) on 4 vCPUs (AMD EPYC), summing to 67 s.", "r²SCAN single point, 6 runs (spin-polarised): from 17 s (20 atoms, 72 k-points, light settings) to 56 s (40 atoms, 48 k-points, light settings) on 16 vCPUs, summing to 3.0 min.", "r²SCAN relaxation (10 atoms, 196 k-points, spin-polarised, 5 steps): 15 s on 16 vCPUs (AMD EPYC).", "r²SCAN single point, 2 runs (spin-polarised, light settings): 42 s (20 atoms, 72 k-points) and 54 s (10 atoms, 144 k-points) on 4 vCPUs (AMD EPYC).", "r²SCAN single point, 2 runs (20 atoms, 72 k-points, spin-polarised, light settings): 45 to 50 s each on 16 vCPUs (AMD EPYC).", "r²SCAN single point with band energies (10 atoms, 512 k-points, bands at 121 k-points, spin-polarised): 17 s on 16 vCPUs (AMD EPYC).", "r²SCAN single point with density of states (10 atoms, 147 k-points, 1,176-point k-mesh for the density of states, spin-polarised): 14 s on 16 vCPUs (Intel Xeon).", "r²SCAN+SOC single point with density of states (10 atoms, 147 k-points, 1,176-point k-mesh for the density of states): 43 s on 16 vCPUs (AMD EPYC).", "Together these used 1.8 vCPU-hours."]}}